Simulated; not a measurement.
{"formula": "Yb2CdO2(SO4)", "space_group": "P-1", "property": "magnetic ground state among collinear orders", "method": {"name": "r²SCAN", "program": "dft", "known_error": "On compounds of Ce, Yb and the actinides in our tests, it told rightly whether a magnet has a net moment or is an antiferromagnet in 29 of 41, and gave moments to 30 of 43 that have no magnetic order. Its competing phases and elements may have used any of our builds. Put on one zero, their energies agreed within 0.13 meV per atom in nine of ten, but about one magnetic run in fifty ended in another state."}, "notes": ["The moments are spins alone, and a site's is that within a sphere whose radius is about 0.4 of its atom's shortest bond.", "A label such as Yb1 counts that element's sites, in the structure's order.", "The values with spin–orbit coupling rest on a further run, with no atom moved and the spins started along c. All the others leave it out.", "r²SCAN binds trivalent Yb too weakly, by about 0.6 eV for each Yb atom beyond its usual error, and divalent YbCl₂ by 0.4, in our tests against measurement. It also puts Yb's filled 4f levels too high, which narrows the gap of a compound of divalent Yb or closes it.", "r²SCAN can give a metal moments that are too large, or that the real one lacks, and can choose the wrong order."], "caution": "Some of these results are doubtful; see the notes after them.", "values": {"magnetic_order": "ferromagnetic", "kind_of_order_is_decided_in_this_method": false, "net_moment_μB_per_formula_unit": 1.0, "magnetisation_T": 0.08, "site_moments_μB": {"Yb1": 0.49, "Yb2": 0.48}, "spin_polarisation_at_fermi_level_percent": -100, "whole_band_gap_of_the_insulating_spin_eV": 1.41, "with_spin_orbit": {"sizes_of_spin_moments_μB": {"Yb": 0.38}, "net_spin_moment_μB_per_formula_unit": 0.78}, "without_it_on_the_same_k_points": {"sizes_of_spin_moments_μB": {"Yb": 0.48}, "net_spin_moment_μB_per_formula_unit": 1.0}, "list_of_orders": [{"order": "parallel spins", "energy_meV_per_magnetic_atom": 0}, {"order": "spins opposed in none of the Yb1–Yb1 pairs at 3.41 Å, none of the Yb1–Yb2 pairs at 3.71 Å, all of the Yb2–Yb2 pairs at 3.76 Å and all of the Yb1–Yb2 pairs at 5.39 Å", "energy_meV_per_magnetic_atom": 0.3}, {"order": "spins opposed in none of the Yb1–Yb1 pairs at 3.41 Å, none of the Yb1–Yb2 pairs at 3.71 Å, none of the Yb2–Yb2 pairs at 3.76 Å and all of the Yb1–Yb2 pairs at 5.39 Å", "energy_meV_per_magnetic_atom": 0.6}, {"order": "spins opposed in all of the Yb1–Yb1 pairs at 3.41 Å, none of the Yb1–Yb2 pairs at 3.71 Å, all of the Yb2–Yb2 pairs at 3.76 Å and none of the Yb1–Yb2 pairs at 5.39 Å", "energy_meV_per_magnetic_atom": 2.8}]}, "structure": {"cell": {"a": 6.77, "b": 6.608, "c": 7.735, "alpha": 106.41, "beta": 116.66, "gamma": 90.99}, "sites": [["Yb", "2i", 0.1487, 0.2974, 0.0399], ["Yb", "2i", 0.3602, 0.7553, 0.5056], ["Cd", "2i", 0.4299, 0.7523, 0.0382], ["S", "2i", 0.1321, 0.2089, 0.4143], ["O", "2i", 0.012, 0.914, 0.8037], ["O", "2i", 0.0036, 0.2713, 0.5229], ["O", "2i", 0.1939, 0.6548, 0.1613], ["O", "2i", 0.2628, 0.3971, 0.4183], ["O", "2i", 0.3103, 0.0932, 0.5187], ["O", "2i", 0.4451, 0.1287, 0.1626]], "relaxed_in": "r²SCAN", "starting_structure": "a calculated one from the Open Quantum Materials Database"}, "ground_state": {"method": "r²SCAN", "program": "dft", "energy_above_hull_meV_per_atom": 215}, "notes_on_the_results": {"notes": ["By their coarse meshes of k-points, the list's energies can be several meV off.", "The polarisation is averaged over about 0.1 eV, and is negative since it favours the minority spin.", "The crystal's relaxation moved far from the starting structure.", "The magnetic order is undecided, since the lowest states are too close to rank with confidence. One of them has opposed spins and no net moment, and the values are for another.", "This is the lowest state found from 40 collinear starts. The list's distances and energies, per Yb, are from rougher runs with fewer k-points, on the structure relaxed from parallel spins. With the full k-points, and relaxed only where that promised a gain, the best other state lies 0.3 meV per Yb higher. The list leaves out further states, from +0.7 up.", "It is a half-metal, with its gap in the majority spin.", "With an open 4f shell on Yb, the crystal may really have a gap: in our tests r²SCAN left none in NaYbS₂, to which HSE06 gave 2.2 eV."]}}